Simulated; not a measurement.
{"formula": "MgIr3Ga2", "space_group": "P4/mmm", "property": "plasma frequency and Fermi velocity", "method": {"name": "r²SCAN", "program": "The DFT code and BoltzTraP2 26.3.1", "known_error": "In our tests on 28 metals, its plasma frequencies missed the measured ones by 13% in the median and were mostly too high, most of all in the magnets Fe and FeSn, at 1.7 and 2.6 times the measured."}, "notes": ["BoltzTraP2 interpolated the bands from 216 irreducible k-points. The sums over the Fermi surface are at 300 K, without spin–orbit coupling. The plasma frequency is Drude's, unscreened. All electrons are taken to have one mean free path λ, which isn't calculated. Correlations that make electrons heavier are left out."], "structure": {"cell": {"a": 3.039, "c": 9.136}, "sites": [["Mg", "1a", 0, 0, 0], ["Ir", "1d", 0.5, 0.5, 0.5], ["Ir", "2h", 0.5, 0.5, 0.1779], ["Ga", "2g", 0, 0, 0.3306]], "relaxed_in": "r²SCAN", "starting_structure": "a calculated one from the Alexandria database"}, "values": {"plasma_frequency_eV": 5.89, "rms_fermi_velocity_1e5_m_per_s": 10.7, "resistivity_times_mean_free_path_1e-16_ohm_m2": 15.5, "lowest_plasma_frequency_eV": 5.18, "highest_plasma_frequency_eV": 6.22, "resistivity_times_mean_free_path_along_best_axis_1e-16_ohm_m2": 13.7, "resistivity_times_mean_free_path_along_worst_axis_1e-16_ohm_m2": 20.6}, "ground_state": {"method": "r²SCAN", "program": "dft", "energy_above_hull_meV_per_atom": 16, "magnetic_order": "none"}, "notes_on_the_results": {"notes": ["The plasma frequency is 6.22 eV in the ab plane and 5.18 along c, with a root mean square of 5.89. On their own k-mesh, these sums have 0.16 states per eV and atom at the Fermi level.", "The resistivity times λ is 13.7 × 10⁻¹⁶ Ω m² in the ab plane and 20.6 along c, with a harmonic mean of 15.5."]}, "run_times": {"this_property": ["r²SCAN single point with band energies, 3 runs (6 atoms, 486 k-points): from 13 s (bands at 98 k-points) to 18 s (bands at 320 k-points) on 4 vCPUs (AMD EPYC), summing to 49 s.", "BoltzTraP2, band interpolation and Boltzmann transport, 2 runs (6 atoms, 7 bands): 11 s (216 irreducible k-points) and 15 s (98 irreducible k-points) on 4 vCPUs (AMD EPYC).", "Together these used 5.0 vCPU-minutes."]}}